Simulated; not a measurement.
{"formula": "V4ZnSnC2", "space_group": "P-6m2", "property": "relaxed structure and formation energy", "method": {"name": "r²SCAN", "program": "dft", "known_error": "On magnetic metals in our tests, it missed measured formation enthalpies by 0.08 eV per atom and volumes by 2% on average. Its competing phases and elements may have used any of our builds. Put on one zero, their energies agreed within 0.13 meV per atom in nine of ten, but about one magnetic run in fifty ended in another state."}, "notes": ["A learned potential took the relaxation's first steps, and DFT finished it. No distortion of lower symmetry was looked for, except any that an order of spins or orbitals brings, so the crystal may be unstable against one.", "The values with spin–orbit coupling rest on a further run, with no atom moved and the spins started along c. All the others leave it out.", "The hull is built from a list of measured and predicted phases of these elements, in the same method. Most of those were relaxed by a learned potential and then loosely by DFT, which in a few left the potential's cell as it was.", "In our tests the cohesive energies of 22 transition metals missed by 0.4 eV per atom on average, and a compound carries its elements' errors in proportion.", "The states at the Fermi level are averaged over about 0.1 eV.", "A label such as V1 counts that element's sites, in the structure's order.", "Our list of phases has no other structure of this formula, so none was compared.", "r²SCAN puts grey tin, the reference for Sn, about 0.1 eV per atom too far below white tin, the metal (against the real difference in Mehl et al., arXiv:2010.07168). So a metal's formation energy can be about 0.1 eV too high for each Sn atom, as our fit to measured intermetallics also finds, with a wide scatter. That changes its energy above the hull only where elemental Sn is a competing phase."], "caution": "Some of these results are doubtful; see the notes after them.", "values": {"formation_energy_eV_per_atom": -0.382, "energy_above_hull_meV_per_atom": 51, "cohesive_energy_eV_per_atom": 5.21, "band_gap_eV": 0.0, "states_at_fermi_level_per_eV_per_atom": 0.41, "unenhanced_sommerfeld_coefficient_mJ_per_K2_per_mol_of_atoms": 0.97, "density_g_per_cm3": 6.74, "volume_Å3_per_atom": 12.68, "magnetic_order": "antiferromagnetic", "kind_of_order_is_decided_in_this_method": true, "net_moment_μB_per_formula_unit": 0.0, "formation_energy_with_spin_orbit_eV_per_atom": -0.382, "band_gap_with_spin_orbit_eV": 0.0, "states_at_fermi_level_with_spin_orbit_per_eV_per_atom": 0.41, "dimensions_of_bonding": 3, "is_polar": false, "nearest_neighbours_Å": {"V–C": 2.02, "V–Zn": 2.74, "V–Sn": 2.86}, "neighbours": {"V1": "3 C at 2.04 Å, 9 V (3 at 2.73 and 6 at 3.00 Å) and 3 Sn at 2.86 Å", "V2": "3 C at 2.02 Å, 9 V (3 at 2.73 and 6 at 3.00 Å) and 3 Zn at 2.74 Å", "Zn": "6 V at 2.74 Å and 6 Zn at 3.00 Å [anticuboctahedron]", "Sn": "6 V at 2.86 Å and 6 Sn at 3.00 Å [anticuboctahedron]", "C": "6 V (3 at 2.02 and 3 at 2.04 Å) [CV₆ octahedron, angles 85 to 96°]"}, "lowest_mixture_of_other_formulas": [{"formula": "V2C", "space_group": "Pnma", "share_of_atoms": 0.594, "formation_energy_eV_per_atom": -0.572, "structure_is_by_analogy": true}, {"formula": "VZn3", "space_group": "Pm-3m", "share_of_atoms": 0.167, "formation_energy_eV_per_atom": -0.106, "structure_is_from": "the Materials Project"}, {"formula": "Sn", "share_of_atoms": 0.125}, {"formula": "V6C5", "space_group": "P3_112", "share_of_atoms": 0.115, "formation_energy_eV_per_atom": -0.662, "structure_is_from": "the Materials Project"}], "energy_above_that_mixture_meV_per_atom": 51}, "structure": {"cell": {"a": 2.998, "c": 13.032}, "sites": [["V", "2g", 0, 0, 0.3255], ["V", "2h", "1/3", "2/3", 0.1633], ["Zn", "1a", 0, 0, 0], ["Sn", "1d", "1/3", "2/3", 0.5], ["C", "2i", "2/3", "1/3", 0.2425]], "relaxed_in": "r²SCAN", "before_relaxation": {"source": "a calculated one from the Open Quantum Materials Database", "space_group": "P-6m2", "cell": {"a": 3.009, "c": 13.035}, "sites": [["V", "2g", 0, 0, 0.3257], ["V", "2h", "1/3", "2/3", 0.1644], ["Zn", "1a", 0, 0, 0], ["Sn", "1d", "1/3", "2/3", 0.5], ["C", "2i", "2/3", "1/3", 0.2435]]}}, "notes_on_the_results": {"notes": ["Through its 3 C, each V shares edges with 3 V, and corners with 9 V (V–C–V 95 to 179°). That count leaves out Zn and Sn.", "The formation energy is relative to bcc V, hcp Zn, grey Sn and graphite.", "The V₂C in the mixture lies 9 meV per atom below a measured form, which is in space group Pbcn (COD 1533881).", "DFT often gives a metal weak moments that the real one lacks, so this one's may not be real."]}, "run_times": {"relaxation_and_ground_state": ["The learned potential PET-OMat, first guess at the structure, which DFT may not use (8 atoms): 7 s on 4 vCPUs (AMD EPYC).", "r²SCAN single point, 16 runs: from 10 s (8 atoms, 432 k-points, light settings) to 36 s (16 atoms, 288 k-points, spin-polarised, light settings) on 4 vCPUs (AMD EPYC), summing to 5.9 min.", "r²SCAN single point, 10 runs (16 atoms, spin-polarised): from 11 s (216 k-points, light settings) to 42 s (648 k-points) on 16 vCPUs (AMD EPYC), summing to 3.4 min.", "r²SCAN relaxation, 2 runs (8 atoms, 441 k-points, 5 steps): 16 to 17 s each on 4 vCPUs (AMD EPYC).", "r²SCAN relaxation, 2 runs (16 atoms, spin-polarised, 5 steps): 21 s (180 k-points) and 31 s (240 k-points) on 16 vCPUs (AMD EPYC).", "r²SCAN single point with band energies (16 atoms, 648 k-points, bands at 240 k-points, spin-polarised): 83 s on 16 vCPUs (AMD EPYC).", "r²SCAN single point with density of states (16 atoms, 120 k-points, 960-point k-mesh for the density of states, spin-polarised): 33 s on 16 vCPUs (AMD EPYC).", "r²SCAN+SOC single point with density of states (16 atoms, 120 k-points, 960-point k-mesh for the density of states): 78 s on 16 vCPUs (AMD EPYC).", "Together these used 2.4 vCPU-hours."]}}